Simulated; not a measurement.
{"formula": "SrFe2In9", "space_group": "P6/mmm", "property": "relaxed structure and formation energy", "method": {"name": "r²SCAN", "program": "dft", "known_error": "On magnetic metals in our tests, it missed measured formation enthalpies by 0.08 eV per atom and volumes by 2% on average. Its competing phases and elements may have used any of our builds. Put on one zero, their energies agreed within 0.13 meV per atom in nine of ten, but about one magnetic run in fifty ended in another state."}, "notes": ["A learned potential took the relaxation's first steps, and DFT finished it. No distortion of lower symmetry was looked for, except any that an order of spins or orbitals brings, so the crystal may be unstable against one.", "The hull is built from a list of measured and predicted phases of these elements, in the same method. Most of those were relaxed by a learned potential and then loosely by DFT, which in a few left the potential's cell as it was.", "In our tests the cohesive energies of 22 transition metals missed by 0.4 eV per atom on average, and a compound carries its elements' errors in proportion.", "The states at the Fermi level are averaged over about 0.1 eV.", "A label such as In1 counts that element's sites, in the structure's order.", "Our list of phases has no other structure of this formula, so none was compared.", "r²SCAN puts the magnetic metals Cr, Fe and Co too low in energy beside many of their compounds, so one that has been made can seem unstable, most of all where that element is among its competing phases. In our tests, the formation energies of CoSb, Co₂P, Zr₂Co, HfCo₂, FeGe, FeSi and Cr₃Si lay about 0.1 to 0.2 eV per atom above measured ones, but those of Pt's alloys with Cr or Fe (CrPt₃, FePt, FePt₃ and Fe₃Pt) lay about as far below.", "r²SCAN can give a metal moments that are too large, or that the real one lacks, and can choose the wrong order."], "values": {"formation_energy_eV_per_atom": -0.078, "energy_above_hull_meV_per_atom": 95, "cohesive_energy_eV_per_atom": 2.8, "band_gap_eV": 0.0, "states_at_fermi_level_per_eV_per_atom": 0.32, "unenhanced_sommerfeld_coefficient_mJ_per_K2_per_mol_of_atoms": 0.75, "density_g_per_cm3": 7.11, "volume_Å3_per_atom": 23.98, "magnetic_order": "antiferromagnetic", "kind_of_order_is_decided_in_this_method": true, "net_moment_μB_per_formula_unit": 0.0, "dimensions_of_bonding": 3, "is_polar": false, "nearest_neighbours_Å": {"Fe–In": 2.57, "Sr–In": 3.8}, "neighbours": {"Sr": "12 In at 3.80 Å and 2 Sr at 4.18 Å", "Fe": "9 In (3 at 2.57 and 6 at 2.88 Å) [tricapped trigonal prism]", "In1": "2 Fe at 2.57 Å (180° apart) and 8 In at 3.13 Å", "In2": "2 Fe at 2.88 Å, 8 In (4 at 3.13, 2 at 3.17 and 2 at 3.42 Å) and 2 Sr at 3.80 Å"}, "lowest_mixture_of_other_formulas": [{"formula": "SrIn6", "space_group": "P4/nbm", "share_of_atoms": 0.583, "formation_energy_eV_per_atom": -0.297, "structure_is_from": "Alexandria"}, {"formula": "In", "share_of_atoms": 0.25}, {"formula": "Fe", "share_of_atoms": 0.167}], "energy_above_that_mixture_meV_per_atom": 95}, "structure": {"cell": {"a": 8.919, "c": 4.177}, "sites": [["Sr", "1a", 0, 0, 0], ["Fe", "2c", "1/3", "2/3", 0], ["In", "3f", 0.5, 0, 0], ["In", "6m", 0.2053, 0.4106, 0.5]], "relaxed_in": "r²SCAN", "before_relaxation": {"source": "a guess, made by putting other elements into a structure that a learned potential had relaxed, and scaling its cell", "space_group": "P6/mmm", "cell": {"a": 8.804, "c": 4.304}, "sites": [["Sr", "1a", 0, 0, 0], ["Fe", "2c", "1/3", "2/3", 0], ["In", "3f", 0.5, 0, 0], ["In", "6m", 0.2073, 0.4146, 0.5]]}}, "notes_on_the_results": {"notes": ["The formation energy is relative to fcc Sr (ferromagnetic in r²SCAN, unlike the real metal; the moments lower that metal by about 8 meV per Sr atom), ferromagnetic bcc Fe and tetragonal In."]}, "run_times": {"relaxation_and_ground_state": ["The learned potential PET-OMat, first guess at the structure, which DFT may not use (12 atoms): 12 s on 4 vCPUs (AMD EPYC).", "r²SCAN single point, 7 runs (12 atoms): from 15 s (250 k-points, light settings) to 43 s (250 k-points, spin-polarised, light settings) on 4 vCPUs (AMD EPYC), summing to 3.4 min.", "r²SCAN single point, 13 runs (spin-polarised): from 10 s (12 atoms, 324 k-points, light settings) to 44 s (24 atoms, 180 k-points) on 16 vCPUs (AMD EPYC), summing to 5.0 min.", "r²SCAN relaxation (12 atoms, 225 k-points, spin-polarised, 6 steps): 20 s on 16 vCPUs (AMD EPYC).", "r²SCAN single point with band energies (24 atoms, 180 k-points, bands at 102 k-points, spin-polarised): 81 s on 16 vCPUs (AMD EPYC).", "Together these used 2.0 vCPU-hours."]}}